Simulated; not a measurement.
{"formula": "ScNiIr", "space_group": "Imma", "property": "Bader charges", "method": {"name": "r²SCAN, with Bader's analysis of the density", "program": "our DFT code", "known_error": "In our tests on over 100 crystals, our DFT code's and VASP's mean charges of an element differed by 0.01 e in the median, and by about 0.3 e at most, in perchlorates, where our DFT code's match a calculation with all the electrons."}, "notes": ["A Bader charge is not an oxidation state: in a salt it's usually smaller, and in an alloy it also counts how the atoms share the space.", "Our own script averages the atoms' charges, and gives any maximum of the density on a bond between two like atoms of a non-metal or metalloid to those atoms.", "Electrons between the atoms, as in an electride, count as an atom's unless the density has a maximum there.", "The values leave out spin–orbit coupling."], "structure": {"cell": {"a": 4.817, "b": 5.252, "c": 7.076}, "sites": [["Sc", "4e", 0, 0.25, 0.6214], ["Ni", "4c", 0.25, 0.25, 0.25], ["Ir", "4a", 0, 0, 0]], "relaxed_in": "r²SCAN", "starting_structure": "a calculated one from the Alexandria database"}, "values": {"mean_charges_e": {"Sc": 1.6, "Ni": -0.3, "Ir": -1.3}, "mean_basin_volumes_Å3": {"Sc": 10.5, "Ni": 13.2, "Ir": 21.1}}, "ground_state": {"method": "r²SCAN", "program": "our DFT code", "energy_above_hull_meV_per_atom": 20, "magnetic_order": "none"}, "run_times": {"this_property": ["Our DFT code, r²SCAN single point with Bader charges (6 atoms, 10×10×10 k-mesh): 20 s on 4 vCPUs (AMD EPYC)."]}}